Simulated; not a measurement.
{"formula": "YSe2Cl2", "space_group": "C2/m", "property": "effective masses", "method": {"name": "r²SCAN+rVV10 without spin–orbit coupling or phonons, as the bare bands' conductivity masses, averaged over each edge's carriers at 300 K", "program": "The DFT code and BoltzTraP2 26.3.1", "known_error": "We have no test on bands as narrow as its holes', whose masses depend strongly on the functional, and whose real carriers often hop as small polarons, while in our tests the electrons' masses of 12 semiconductors were 8% off HSE06's."}, "notes": ["The layers lie in the ab plane.", "A carrier's mass is the harmonic mean over directions.", "The distance to the next band is the least at one k-point, among the states within 0.1 eV of the edge.", "Values are capped at 50 mₑ. A heavier mass is only rough, and the interpolation's noise can make it far too light.", "Coordinates of k are in the reciprocal axes of the conventional cell."], "caution": "The crystal's structure or ground state is in some doubt; see the notes after the results.", "values": {"electron_mass_mₑ": 0.97, "electron_masses_by_direction_mₑ": {"along a": 0.61, "normal to the ab plane": 0.69, "along b": "over 50"}, "electron_mass_within_layers_mₑ": 1.2, "electron_density_of_states_mass_mₑ": 3.4, "effective_density_of_conduction_states_at_300_K_per_cm3": 1.5e+20, "conduction_bottom_at": "near k = (0.22, 1, 0.31)", "distance_to_the_next_conduction_band_eV": 1.16, "hole_mass_mₑ": 3.3, "hole_masses_by_direction_mₑ": {"at 2° from [10−1]": 1.9, "along [101]": 3.5, "along b": 12}, "hole_mass_within_layers_mₑ": 3.8, "hole_density_of_states_mass_mₑ": 4.8, "effective_density_of_valence_states_at_300_K_per_cm3": 2.7e+20, "valence_top_at": "near k = (0.48, 0, −0.57)", "distance_to_the_next_valence_band_eV": 0.65}, "structure": {"cell": {"a": 6.908, "b": 13.65, "c": 6.754, "beta": 110.45}, "sites": [["Y", "4g", 0, 0.1704, 0], ["Se", "4i", 0.1087, 0, 0.3003], ["Se", "4i", 0.2912, 0, 0.0793], ["Cl", "8j", 0.2063, 0.2228, 0.7421]], "relaxed_in": "r²SCAN+rVV10", "starting_structure": "a calculated one from the Open Quantum Materials Database"}, "ground_state": {"method": "r²SCAN+rVV10", "program": "dft", "energy_above_hull_meV_per_atom": 78, "magnetic_order": "none"}, "notes_on_the_results": {"notes": ["Electrons, whose edge lies at a point near k = (0.22, 1, 0.31): 0.61 mₑ along a, 0.69 normal to the ab plane and 270 along b, with a harmonic mean of 0.97. Within the layers the mass runs from 0.61 mₑ along a to 270 along b, with a harmonic mean of 1.23, or 1.22 with the heavier counted as 50. Their density-of-states mass, with all bands and valleys, is 3.36 mₑ. At the edge's own wavevector, the next band lies 1.45 eV higher. Among the states within 0.1 eV of the edge, that vertical distance falls to about 1.16 eV.", "The remaining notes are on the crystal's structure and ground state.", "At its size, the gap in r²SCAN+rVV10 is typically 20 to 40% too narrow, by our tests, and can be under half the real one."]}, "run_times": {"this_property": ["r²SCAN+rVV10 single point with band energies, 5 runs (10 atoms, 36 k-points): from 8 s (bands at 63 k-points) to 27 s (bands at 320 k-points) on 16 vCPUs, summing to 69 s.", "r²SCAN+rVV10 single point with band energies (10 atoms, 36 k-points, bands at 2 k-points): 9 s on 4 vCPUs (Intel Xeon).", "BoltzTraP2, band interpolation and Boltzmann transport (10 atoms, 2 bands, 566 irreducible k-points): 4 s on 4 vCPUs (AMD EPYC).", "Together these used 19 vCPU-minutes."]}}